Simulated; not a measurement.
{"material": "P6/mmm MgB₂(10-11) on Fd-3m TiW(100) [bcc (100)]", "family": "joints between two conductors", "design": {"substrate": "TiW", "film": "MgB2", "fit": 1}, "method": "One abrupt interface between two stoichiometric slabs in vacuum, at 0 K, with the film strained to the substrate. Indices are on the axes of each space group's standard setting. Each crystal was relaxed beforehand in r²SCAN+rVV10 in VASP. The learned potential PET-MAD ranked its faces and endings, and with D3 chose the arrangement, and but for magnetic metals and some other magnets set the film's thinning and inner displacements and each slab's far face, which DFT holds as they are. r²SCAN+rVV10 in our DFT code (PAW, 480 eV, dipole correction) relaxed up to 6 Å on each side of the interface, and the same atoms of each slab alone, for up to three pairs of endings. The values are those of the pair with the highest work of separation less the cost of its two cuts, which is the potential's less what the bare slabs gain in DFT.", "check_against_measurements": {"summary": "The works were compared with published values for 30 pairs. The 6 pairs of solid elements, whose values rest on estimated surface energies, were 0.27 J/m² off (root mean square), but the 24 of a metal on a carbide, nitride or boride, mostly measured as liquid drops and then raised by 28% (the median by which the solid metals' calculated surface energies exceed their liquids' measured surface tensions), were 1.3 J/m² too high on average, and their differences hardly beat predicting none (1.15 against 1.26 J/m²). The work functions of 41 faces, nearly all of elements, were 0.31 eV off, and 0.11 eV too low on average. Works between other compounds, and the distance, are unchecked. About a fifth of the library was added after this comparison: most of its magnets, ordered alloys and semimetals, every crystal of over 24 atoms, and those with Pr, Nd or a noble gas.", "properties": {"work of separation": {"bar": "missed, with an error in a change of 1.18 J/m², against a bar of 0.45 and 1.44 for predicting no change", "least_change_taken_as_resolved": "1.45 J/m²"}, "contact potential": {"bar": "missed, with an error in a change of 0.41 eV, against a bar of 0.30 and 0.82 for predicting no change", "least_change_taken_as_resolved": "0.45 eV"}}}, "warnings": ["TiW is a small ordered cell, which stands for a crystal whose mixed atoms are usually disordered.", "Nothing tests how far the two crystals would react in time, or whether this interface could be grown. Other faces, endings or oxygen contents can give very different values."], "substrate": {"formula": "TiW", "space_group": "Fd-3m", "lattice_lengths_A": [6.341, 6.341, 6.341], "face": "(100)", "cells_in_the_ending": 1, "outer_planes_before_relaxing": "TiW, TiW at 1.6 Å", "on_the_relaxed_bare_face": "each element's outermost atom lies at a depth of 0.0 Å for Ti and 0.2 Å for W", "bare_work_function_eV": 3.83}, "film": {"formula": "MgB2", "space_group": "P6/mmm", "lattice_lengths_A": [3.068, 3.068, 3.491], "face": "(10-11)", "cells_in_the_ending": 1, "outer_planes_before_relaxing": "B, Mg at 0.4 Å, B at 0.7 Å, B at 2.1 Å", "on_the_relaxed_bare_face": "each element's outermost atom lies at a depth of 0.0 Å for B and 0.2 Å for Mg", "note": "The lattice lengths are the unstrained crystal's, and the bare levels the strained film's.", "bare_work_function_eV": 3.58}, "fit": "3 cells of MgB₂(10-11) on 2 of TiW(100), with [01-1-1] along [001], in 40.2 Å² and 86 atoms; the film is strained by +2.2% and −2.5% in the plane and −0.5% along its normal", "values": {"work_of_separation_J_per_m2": 3.68, "shortest_distance_across_A": 2.22, "contact_potential_eV": -0.26}, "standard_errors": {}, "definitions": {"work_of_separation_J_per_m2": "The energy to part the interface into two relaxed slabs, with the film still strained.", "shortest_distance_across_A": "The shortest distance between an atom of the substrate and one of the film.", "contact_potential_eV": "The film's work function less the substrate's, on the bare faces that join."}, "search": ["the learned potential PET-MAD, with D3's dispersion, relaxed 32 placings, and has a work of separation of 4.21 J/m² for this one", "TiW ends, before relaxing and in one cell of its face, in TiW, TiW at 1.6 Å", "MgB₂ ends, before relaxing and in one cell of its face, in B, Mg at 0.4 Å, B at 0.7 Å, B at 2.1 Å", "TiW's indices are on its ordered cell's axes, and its (100) is the (100) face of its parent bcc"], "other_endings": [], "bonding": "shortest distance across 2.22 Å (B–Ti, the film's atom first); contacts within 1.17 times their covalent radii and 0.7 Å of both atoms' shortest: B–Ti 14.9 per nm² at 2.22–2.48 Å, B–W 9.9 per nm² at 2.22–2.43 Å, Mg–W 7.5 per nm² at 2.63–3.02 Å, Mg–Ti 5.0 per nm² at 2.85 Å", "structure": {"cell_A": [[4.484, 4.484, 0.0], [-4.484, 4.484, 0.0], [0.0, 0.0, 38.4]], "symbols": "Ti W Ti W Ti W Ti W Ti W Ti W Ti W Ti W Ti W Ti W Ti W Ti W Ti W Ti W Ti W Ti W B Mg B B Mg B B Mg B B Mg B B Mg B B Mg B B Mg B B Mg B B Mg B B Mg B B Mg B B Mg B B Mg B B Mg B B Mg B B Mg B B Mg B B Mg B", "substrate_atoms": 32, "positions_from_the_learned_potential_A": [[-2.24, 4.48, 7.24], [-0.0, 2.24, 7.49], [-2.24, 6.72, 8.82], [0.0, 8.97, 8.84], [-0.0, 2.24, 10.41], [-2.24, 4.48, 10.45], [0.0, 0.0, 12.02], [2.24, 2.24, 12.02], [-2.24, 4.5, 13.6], [0.01, 2.24, 13.59], [2.24, 2.31, 15.22], [-4.46, 4.49, 15.18], [0.04, 2.23, 16.83], [-2.24, 4.53, 16.66], [-4.02, 4.31, 18.57], [2.24, 2.84, 18.65], [2.25, 4.48, 7.24], [-0.0, 6.73, 7.49], [2.24, 6.72, 8.82], [0.0, 4.48, 8.84], [-0.0, 6.73, 10.41], [2.24, 4.48, 10.45], [-0.0, 4.48, 12.02], [2.24, 6.73, 12.02], [2.24, 4.47, 13.58], [-0.01, 6.73, 13.59], [2.24, 6.69, 15.15], [-0.03, 4.49, 15.18], [-0.05, 6.71, 16.83], [2.24, 4.47, 16.74], [-0.46, 4.31, 18.57], [-2.25, 2.28, 18.03], [0.74, 3.06, 31.16], [2.24, 5.09, 31.04], [2.24, 2.58, 30.78], [-2.25, 5.96, 29.25], [0.75, 3.49, 28.82], [2.24, 5.47, 28.57], [2.24, 4.38, 27.15], [-2.24, 6.33, 26.79], [0.74, 3.82, 26.46], [0.74, 2.73, 25.06], [2.24, 4.69, 24.73], [-2.24, 6.65, 24.39], [0.75, 5.56, 22.97], [0.74, 3.04, 22.67], [2.24, 5.0, 22.27], [2.24, 3.9, 20.88], [0.76, 6.0, 20.53], [0.78, 3.48, 20.21], [-0.75, 7.54, 31.16], [-3.74, 5.09, 31.04], [0.74, 7.07, 30.78], [0.74, 5.96, 29.25], [-0.75, 7.98, 28.82], [0.74, 0.99, 28.57], [-3.74, 4.38, 27.15], [0.75, 6.33, 26.79], [3.73, 3.82, 26.46], [-0.75, 7.21, 25.06], [-3.75, 4.69, 24.74], [0.75, 6.66, 24.37], [-0.75, 1.07, 22.97], [-0.75, 7.53, 22.67], [-3.76, 5.0, 22.33], [-3.76, 3.95, 20.87], [-0.77, 1.51, 20.53], [-0.78, 7.97, 20.21], [-2.24, 3.06, 31.16], [-0.75, 5.09, 31.04], [-0.75, 2.58, 30.78], [-0.75, 1.47, 29.25], [-2.24, 3.49, 28.82], [-0.75, 5.47, 28.57], [-0.75, 4.38, 27.15], [-0.75, 1.85, 26.79], [-2.25, 3.82, 26.46], [-2.24, 2.73, 25.06], [-0.75, 4.69, 24.74], [-0.75, 2.17, 24.37], [-2.24, 5.54, 23.02], [-2.25, 3.05, 22.63], [-0.73, 4.99, 22.33], [-0.73, 3.95, 20.87], [-2.25, 5.72, 20.72], [-2.25, 3.44, 20.08]], "relaxed_positions_A": [[-2.24, 4.48, 7.24], [-0.0, 2.24, 7.49], [-2.24, 6.72, 8.82], [0.0, 8.97, 8.84], [-0.0, 2.24, 10.41], [-2.24, 4.48, 10.45], [0.0, 0.0, 12.02], [2.24, 2.24, 12.02], [-2.24, 4.5, 13.61], [0.01, 2.24, 13.6], [2.24, 2.33, 15.22], [-4.47, 4.5, 15.19], [0.07, 2.2, 16.87], [-2.24, 4.54, 16.64], [-4.02, 4.27, 18.61], [2.24, 2.88, 18.69], [2.25, 4.48, 7.24], [-0.0, 6.73, 7.49], [2.24, 6.72, 8.82], [0.0, 4.48, 8.84], [-0.0, 6.73, 10.41], [2.24, 4.48, 10.45], [0.0, 4.48, 12.02], [2.24, 6.73, 12.02], [2.24, 4.48, 13.61], [-0.01, 6.72, 13.6], [2.24, 6.67, 15.17], [-0.02, 4.5, 15.19], [-0.07, 6.68, 16.87], [2.24, 4.49, 16.75], [-0.47, 4.27, 18.61], [-2.24, 2.32, 18.02], [0.74, 3.03, 31.26], [2.24, 5.06, 31.14], [2.24, 2.55, 30.89], [-2.24, 5.93, 29.35], [0.75, 3.46, 28.92], [2.24, 5.44, 28.67], [2.24, 4.35, 27.26], [-2.24, 6.3, 26.89], [0.74, 3.79, 26.57], [0.75, 2.7, 25.16], [2.24, 4.66, 24.8], [-2.24, 6.63, 24.45], [0.75, 5.55, 23.03], [0.74, 3.03, 22.72], [2.24, 5.0, 22.32], [2.24, 3.89, 20.91], [0.76, 5.98, 20.52], [0.77, 3.48, 20.26], [-0.75, 7.51, 31.26], [-3.74, 5.06, 31.14], [0.74, 7.04, 30.89], [0.74, 5.93, 29.35], [-0.75, 7.94, 28.92], [0.74, 0.96, 28.67], [-3.74, 4.35, 27.26], [0.75, 6.3, 26.89], [3.73, 3.79, 26.57], [-0.75, 7.18, 25.16], [-3.74, 4.66, 24.81], [0.75, 6.62, 24.43], [-0.75, 1.06, 23.03], [-0.74, 7.51, 22.72], [-3.75, 4.99, 22.36], [-3.76, 3.95, 20.9], [-0.76, 1.5, 20.52], [-0.78, 7.96, 20.26], [-2.24, 3.03, 31.26], [-0.75, 5.06, 31.14], [-0.75, 2.55, 30.89], [-0.75, 1.44, 29.35], [-2.24, 3.46, 28.92], [-0.75, 5.44, 28.67], [-0.75, 4.35, 27.26], [-0.75, 1.82, 26.89], [-2.25, 3.79, 26.57], [-2.24, 2.7, 25.16], [-0.75, 4.66, 24.81], [-0.76, 2.14, 24.43], [-2.24, 5.53, 23.06], [-2.24, 3.03, 22.67], [-0.73, 4.99, 22.36], [-0.73, 3.95, 20.9], [-2.24, 5.7, 20.73], [-2.24, 3.4, 20.11]], "largest_force_eV_per_A": 0.05}, "run_times": ["structure search with the learned potential PET-MAD and D3 (86 atoms): 169 s on 16 vCPUs (AMD EPYC).", "r²SCAN+rVV10 relaxation of a slab in our DFT code, 3 runs (32 to 86 atoms): 74 to 279 s each on 16 vCPUs (Intel Xeon).", "r²SCAN+rVV10 single point of a slab in our DFT code, 3 runs (32 to 86 atoms): 50 to 145 s each on 16 vCPUs (Intel Xeon)."]}